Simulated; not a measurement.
{"title": "Selective deposition: H₂ [hydrogen] on what Mo(PhEt)₂ [bis(ethylbenzene)molybdenum] leaves on TiN(111), with a full layer of O in the places of the next N, and H on one O in three", "notation": "A star marks what is bound to the surface. ·H marks a molecule or ligand that has taken up a hydrogen. PhEt is ethylbenzene. ·H₂ marks one that has taken up two. Where an atom is called the face's, it may be the fragment's.", "series": [{"series": "Selective deposition: H₂ [hydrogen] on what Mo(PhEt)₂ [bis(ethylbenzene)molybdenum] leaves on each surface", "what_changes": "the surface"}, {"series": "Selective deposition: H₂ [hydrogen] on what each precursor leaves on TiN(111), with a full layer of O in the places of the next N, and H on one O in three", "what_changes": "the precursor"}, {"series": "Selective deposition: each co-reactant on what Mo(PhEt)₂ [bis(ethylbenzene)molybdenum] leaves on TiN(111), with a full layer of O in the places of the next N, and H on one O in three", "what_changes": "the co-reactant"}], "method": {"slab": "The slab was cut from the bulk crystal, with 7 atomic layers, of which 4 are Ti. The lowest 3 are held at the bulk's places. A held layer of O covers its back. Its pattern was then repeated in a wider cell. It carries the product of the fastest first reaction that was found, Mo(PhEt)₂ → MoC₈H₁₀(H)* + C₈H₁₀*, with what it took from the face in brackets, in which further bonds part too. For this record DFT relaxed all but the 84 held atoms of the slab's 233 (MoTi₈₄C₁₆H₂₇N₆₃O₄₂), in a periodic cell of 13.69 by 13.69 Å at 120° (1.62 nm²) that is 30 Å high.", "dft": "Plane-wave PAW DFT, with a cutoff of 540 eV (around which the plane waves fade out), a 3×3 mesh of k-points shifted from Γ by 0.5 and 0.5 of a step, Gaussian smearing of 0.2 eV and a dipole correction. Each gas is one molecule in a box, at the same cutoff. Structures were converged on r²SCAN+rVV10's own forces, to 0.03 eV/Å unless a doubt says otherwise, by our optimiser, in which a learned potential only chooses the next point. Each energy is then a single point with a search for lower electronic states, magnetic ones included. The values in optB88-vdW, rev-vdW-DF2 and RPBE are such single points on r²SCAN+rVV10's structures, and not those methods' own minima or saddles. RPBE has no dispersion term, so can put a state that dispersion binds, as it does a large adsorbed molecule, far too high.", "search_for_poses": "The bound state is the lowest unreacted one that the searches for reactions met, so only places near the reacting sites were tried.", "search_for_reactions": "The sorts of reaction were chosen by rule, from the molecule's groups and the face's sites. Each was searched with the potential PET-MAD (PET-MAD-S 1.6, learned from r²SCAN without spin), with D3(BJ) added, from many docked starts at a few sites of each kind, by climbing from half-made bonds and by driving them. DFT followed the likeliest paths of the likeliest sorts, going by their tops and by how firmly their products are held. A product is its own path's, and a lower one may lie at another site. A saddle has a negative curvature in DFT, and was followed down on both sides. No barrier was searched for between the gas, the bound state and a path's own start. A lower path, or another reaction altogether, may exist.", "warnings": "The optimiser's points go through the program's interface for dynamics, which can warn of a trajectory's energy whenever the search jumps to an unrelated structure. A real change of electronic state at a given structure shows against its single point, and is then listed as a doubt.", "states": "All of these are r²SCAN+rVV10's, unless a key names another method. An atom's number is its place in the cell, and a bonded neighbour is any atom within about 1.3 times the sum of the covalent radii, which at a saddle can be a mere contact. Energies count from the surface before the step, with any arriving gas far away. An imaginary wavenumber is from DFT's curvature along a direction that the optimiser's model gave, so its size is a lower limit. Atoms' moments are Hirshfeld's. Where a molecule has no bound empty level, its LUMO is a state of its box. A d band's centre is taken from 10 eV below the Fermi level to 5 eV above. The dipole is the whole cell's, and is positive where its positive end is on top. Lists of vibrations hold the other atoms still, and so can give a smaller imaginary one. Positions are those of the molecule and the atoms that hold it, with the vacuum along +z."}, "known_errors": ["This method's transition states missed our check against measurements: r²SCAN+rVV10 put 18 of 19, mostly of small molecules on silicon and metals, lower against the gas than experiments do, and was off by 0.38 eV on average (76% of their mean size, or 3.7 decades in a rate at 250 °C), and rev-vdW-DF2 by 0.30 eV (59%). A second check judged r²SCAN+rVV10's mean errors by pass marks that we fixed beforehand. Its measurements are mostly of small molecules, and its desorptions mostly of weakly bound ones, near 200 K. The 55 free-energy barriers to desorption from metals were 22% off, mostly too high, which passes, but is no better than guessing one value for all (rev-vdW-DF2 was 30% off, mostly too low, and misses). Without Au and Ag r²SCAN+rVV10's error is 32%, which would miss. The 31 on bare oxides and graphite were 18% off, which passes (rev-vdW-DF2 was 29% off, and misses). The 20 prefactors of desorption were 1.5 decades off, mostly too high, which only just passes, but is no better than guessing one value for all. The 16 free-energy barriers to a first reaction on metals were 26% off, mostly too low, which misses (rev-vdW-DF2 was 26% off, mostly too low, and misses). The 14 free-energy barriers to a layer's decomposition on metals were 51% off, mostly too high, which misses, and is no better than guessing one value for all (rev-vdW-DF2 was 50% off, and misses). The worst was four times too high, in a perfect layer that left its fragments no free site, and 3 more layers gave no value. The 10 chances that a precursor reacts at a collision were 4.2 decades off, too high in 8, which misses, and is no better than guessing one value for all (rev-vdW-DF2 was 4.0 decades off, too high in 8, and misses). About half of those references are our estimates from the dose that saturates a face, whereas the calculation is for its best site. The 12 chances that H₂ or CH₄ reacts at a collision with a metal were 1.6 decades off, too high in 12, which passes (rev-vdW-DF2 was 1.0 decades off, too high in 10, and passes). The 43 full layers' densities were 27% off, which misses. On metals the outcome was right for 42 of 43 molecules that react on heating, and 18 of 27 that leave whole, which misses. Another 5 of its slowest cases hadn't ended. No rate was checked for a precursor of Mo, Ru or Hf, on a native oxide, or for any precursor on a layer.", "In r²SCAN+rVV10, 39 bound states moved by 0.02 eV on average (1% of the binding), and by 0.2 eV at most. The tops of 34 fastest reactions moved by 0.11 eV (11% of the barrier): four were lower by 0.1 to 0.5 eV, and three were higher, the worst by 0.8 and 1.2 eV. Once a slower reaction's top fell by 0.5 eV, which made it the fastest. Both searches share their potentials and their rules for sites, so they can miss the same path.", "Outside the rates, energies are electronic ones, extrapolated to no smearing, with no zero-point, thermal or entropy terms and no spin–orbit coupling. They hold for this slab and coverage, and the slab's size wasn't varied for this case.", "The face is one ideal slab, without steps, defects or impurities other than any that its description names, and it carries one such molecule in each cell.", "These are calculated steps on ideal slabs, and no forecast of whether or where a film grows, even where the methods agree. A rule that we built on such steps called 22 of 50 published cases of selective deposition rightly (44%), where always saying “no selectivity” gets 25.", "Our oxidised TiN ends in a closed, ordered layer, in which each O is bonded to three Ti, with no terminal OH or open Ti. In r²SCAN+rVV10 at 250 °C, eight inhibitors reacted 3 to 26 decades more slowly on it than on our amorphous TiO₂, so a real, disordered oxide on TiN may be far more reactive."], "doubts": ["The full, ordered layer is an idealised ending.", "The fragment is taken as given. By r²SCAN+rVV10 at 250 °C and 10 Pa it forms at 10^-7.9 s⁻¹ for each site, and falls back at 10^-6.2 s⁻¹. That first reaction has doubts of its own."], "binding": {"value": {"quantity": "adsorption energy, which is negative where it binds. With its sign turned it's the barrier to desorption, if none lies in the way of adsorption", "eV": {"r²SCAN+rVV10": -0.1, "optB88-vdW": -0.13, "rev-vdW-DF2": -0.1, "RPBE": 0.03}, "agreement": "The slab's 3 methods with dispersion agree on the sign, and span 0.03 eV, or 30% of r²SCAN+rVV10's value."}, "held_by": "no bond or hydrogen bond, going by distances", "shortest_distances_Å": {"its H to the face's O": 2.51}, "states": {"the surface alone": {"bonded_neighbours_Å": {"Ti135": "O171 1.96, O163 1.97, O154 2.13, N106 2.03, N114 2.11, N123 2.13", "O171": "Ti144 1.96, Ti135 1.96, Ti132 1.98"}, "bader_charges_e": {"Ti135": 2.0, "O171": -1.22}, "work_function_eV": 3.43, "d_band_centres_from_the_fermi_level_eV": {"Ti135": 0.66}, "dipole_e_Å": 2.23}, "the free molecule": {"bonded_neighbours_Å": {"H234": "H235 0.74", "H235": "H234 0.74"}, "bader_charges_e": {"H234": 0.0, "H235": 0.0}, "homo_lumo_gap_eV": {"r²SCAN+rVV10": 10.91}}, "the bound molecule": {"bonded_neighbours_Å": {"Ti135": "O171 1.97, O163 1.97, O154 2.13, N106 2.03, N114 2.11, N123 2.12", "O171": "Ti144 1.96, Ti135 1.97, Ti132 1.98", "H234": "H235 0.75", "H235": "H234 0.75"}, "bader_charges_e": {"Ti135": 1.99, "O171": -1.23, "H234": -0.03, "H235": 0.03, "sum over the atoms from the gas": 0.0}, "work_function_eV": 3.45, "dipole_e_Å": 2.21}}, "vibrations": {"method": "r²SCAN+rVV10, harmonic, with imaginary wavenumbers written as negative", "moving_atoms": "H2", "zero_point_energy_less_the_reactants_eV": 0.06, "wavenumbers_per_cm": [4344, 410, 249, 189, 124, 91]}, "positions_Å": "N106 0.65 11.30 13.06; N114 -1.29 9.02 13.06; N123 1.64 8.47 13.07; Ti132 2.33 11.81 14.23; Ti135 0.34 9.68 14.23; Ti144 3.24 9.03 14.31; O154 0.00 7.91 15.38; O163 -0.97 10.73 15.26; O171 1.95 10.16 15.26; H234 0.59 9.65 18.17; H235 0.90 9.84 17.52"}, "reactions": [{"sort": "transfer of its hydrogen to the fragment's PhEt·H", "equation": "Mo(PhEt·H)* + H₂ → MoH* + PhEt·H₂", "reacting_bonds": {"where_the_path's_search_began": "with its hydrogen going to a CH bonded to two C and one Mo", "bonds_to_form": ["H235–C205", "Mo197–H234"], "bonds_to_break": ["H234–H235"], "bonds_free_to_break_or_stay": ["Mo197–C205"]}, "outcome": "One saddle was found on the path. The product has a lower form, which a learned potential found and DFT relaxed, and the way to it wasn't calculated.", "values": [{"quantity": "barrier, from the bound molecule to the highest saddle", "eV": {"r²SCAN+rVV10": 0.45, "optB88-vdW": 0.66, "rev-vdW-DF2": 0.57, "RPBE": 0.39}, "agreement": "The slab's 3 methods with dispersion span 0.21 eV, or 47% of r²SCAN+rVV10's value."}, {"quantity": "energy of the highest saddle, from the reactants apart", "eV": {"r²SCAN+rVV10": 0.35, "optB88-vdW": 0.53, "rev-vdW-DF2": 0.47, "RPBE": 0.42}, "agreement": "The slab's 3 methods with dispersion agree on the sign, and span 0.18 eV, or 51% of r²SCAN+rVV10's value. RPBE, without dispersion, has the same sign as r²SCAN+rVV10."}, {"quantity": "reaction energy with all the products on the surface, from the reactants apart", "eV": {"r²SCAN+rVV10": 0.25, "optB88-vdW": 0.4, "rev-vdW-DF2": 0.37, "RPBE": 0.31}, "agreement": "The slab's 3 methods with dispersion agree on the sign, and span 0.15 eV, or 60% of r²SCAN+rVV10's value. RPBE, without dispersion, has the same sign as r²SCAN+rVV10."}, {"quantity": "reaction energy with the by-product in the gas, from the reactants apart", "eV": {"r²SCAN+rVV10": 2.56, "optB88-vdW": 2.58, "rev-vdW-DF2": 2.5, "RPBE": 1.36}, "agreement": "The slab's 3 methods with dispersion agree on the sign, and span 0.08 eV, or 3% of r²SCAN+rVV10's value. RPBE, without dispersion, has the same sign as r²SCAN+rVV10."}, {"quantity": "the same, with the product in its settled form", "eV": {"r²SCAN+rVV10": 2.36, "optB88-vdW": 2.4, "rev-vdW-DF2": 2.31, "RPBE": 1.2}, "agreement": "The slab's 3 methods with dispersion agree on the sign, and span 0.09 eV, or 4% of r²SCAN+rVV10's value. RPBE, without dispersion, has the same sign as r²SCAN+rVV10."}, {"quantity": "desorption energy of the by-product, which includes the surface's relaxation afterwards, with no barrier searched for", "eV": {"r²SCAN+rVV10": 2.31, "optB88-vdW": 2.18, "rev-vdW-DF2": 2.13, "RPBE": 1.06}, "agreement": "The slab's 3 methods with dispersion agree on the sign, and span 0.18 eV, or 8% of r²SCAN+rVV10's value. RPBE, without dispersion, has the same sign as r²SCAN+rVV10."}], "states": [{"state": "the path's start", "is": "a minimum", "energy_eV": 0.17, "lengths_Å": {"H235–C205": 2.17, "Mo197–H234": 1.84, "H234–H235": 0.84, "Mo197–C205": 2.23}, "other_bonds_since_the_reactants": "Mo197–H235 formed"}, {"state": "the saddle", "is": "a saddle", "energy_eV": 0.35, "lengths_Å": {"H235–C205": 1.51, "Mo197–H234": 1.72, "H234–H235": 1.2, "Mo197–C205": 2.27}, "angles_deg": {"H234–H235–C205": 134, "Mo197–C205–H235": 49, "H235–H234–Mo197": 70, "C205–Mo197–H234": 76}, "imaginary_wavenumber_per_cm": 803, "bonded_neighbours_Å": {"Mo197": "H234 1.72, H235 1.72, O150 2.16, O172 2.20, O162 2.27, C204 2.20, C203 2.26, C205 2.27, C201 2.27, C202 2.29", "C205": "H215 1.09, C204 1.44, C200 1.53, Mo197 2.27", "H234": "Mo197 1.72", "H235": "Mo197 1.72"}, "bader_charges_e": {"Mo197": 1.56, "C205": -0.13, "H234": -0.19, "H235": 0.02}, "work_function_eV": 3.23, "dipole_e_Å": 2.42}, {"state": "the path's end", "is": "a minimum", "energy_eV": 0.25, "lengths_Å": {"H235–C205": 1.22, "Mo197–H234": 1.69, "H234–H235": 1.73, "Mo197–C205": 2.32}, "bonded_neighbours_Å": {"Mo197": "H234 1.69, H235 1.84, O172 2.16, O150 2.17, O162 2.34, C204 2.19, C201 2.26, C203 2.27, C202 2.29, C205 2.32", "C205": "H215 1.09, H235 1.22, C204 1.47, C200 1.53, Mo197 2.32", "H234": "Mo197 1.69", "H235": "C205 1.22, Mo197 1.84"}, "bader_charges_e": {"Mo197": 1.56, "C205": -0.06, "H234": -0.25, "H235": -0.01}, "work_function_eV": 3.21, "dipole_e_Å": 2.44, "other_bonds_since_the_reactants": "Mo197–H235 formed"}, {"state": "the surface after the step", "is": "a minimum", "lengths_Å": {"Mo197–H234": 1.74}, "bonded_neighbours_Å": {"Mo197": "H234 1.74, O150 1.99, O172 2.00, O162 2.12", "H234": "Mo197 1.74"}, "bader_charges_e": {"Mo197": 1.18, "H234": -0.43}, "work_function_eV": 3.63, "dipole_e_Å": 2.06}, {"state": "the leaving gas", "is": "a molecule of C₈H₁₂", "lengths_Å": {"H235–C205": 1.1}, "bonded_neighbours_Å": {"C205": "H215 1.09, H235 1.10, C204 1.50, C200 1.53", "H235": "C205 1.10"}, "bader_charges_e": {"C205": 0.06, "H235": -0.01}, "homo_lumo_gap_eV": {"r²SCAN+rVV10": 3.71}}, {"state": "the settled product", "bonded_neighbours_Å": {"Mo197": "H234 1.76, O162 2.00, O172 2.00, O150 2.12", "H234": "Mo197 1.76"}, "bader_charges_e": {"Mo197": 1.17, "H234": -0.47}, "work_function_eV": 3.65, "dipole_e_Å": 2.04}], "vibrations_at_its_top": {"method": "r²SCAN+rVV10, harmonic, with imaginary wavenumbers written as negative", "moving_atoms": "C8H13", "zero_point_energy_less_the_reactants_eV": 0.16, "wavenumbers_per_cm": [3164, 3154, 3147, 3126, 3101, 3095, 3085, 3051, 3014, 3009, 3006, 2015, 1856, 1499, 1495, 1493, 1478, 1470, 1429, 1398, 1386, 1368, 1337, 1323, 1282, 1252, 1162, 1149, 1130, 1125, 1096, 1071, 1051, 1043, 994, 976, 967, 947, 941, 919, 878, 841, 826, 805, 764, 661, 638, 609, 583, 537, 454, 384, 368, 331, 261, 222, 182, 150, 98, 70, 40, 37, -808]}, "positions_Å": {"the saddle": "H157 4.91 11.03 19.71; Mo197 6.38 10.22 16.79; C198 5.16 9.10 21.69; C199 6.24 9.92 20.98; C200 5.80 10.39 19.60; C201 6.84 11.16 18.80; C202 7.99 10.44 18.39; C203 7.83 9.08 18.10; C204 6.53 8.48 18.12; C205 5.44 9.28 18.62; H206 5.49 8.81 22.70; H207 4.24 9.68 21.79; H208 4.93 8.19 21.15; H209 7.15 9.32 20.87; H210 6.51 10.79 21.58; H211 6.94 12.23 18.96; H212 8.96 10.91 18.25; H213 8.65 8.53 17.66; H214 6.37 7.48 17.73; H215 4.48 8.77 18.70; H234 5.21 11.38 17.29; H235 4.88 10.28 17.63", "the surface after the step": "O150 4.76 9.51 15.42; O162 7.89 8.98 15.37; O172 6.91 11.97 15.42; Mo197 6.42 10.22 16.26; H234 5.43 11.08 17.39"}}, {"sort": "scission of its H–H bond across the fragment's bond to the face", "equation": "Mo(PhEt·H)* + H₂ → MoH(PhEt·H)* + H*, with that H on an atom that held the fragment", "reacting_bonds": {"where_the_path's_search_began": "with its hydrogen going to an O atom bonded to one Mo and three Ti", "bonds_to_form": ["H235–O150", "Mo197–H234"], "bonds_to_break": ["H234–H235"], "bonds_free_to_break_or_stay": ["Mo197–O150"]}, "outcome": "One saddle was found on the path.", "values": [{"quantity": "barrier, from the bound molecule to the highest saddle", "eV": {"r²SCAN+rVV10": 1.13, "optB88-vdW": 1.38, "rev-vdW-DF2": 1.35, "RPBE": 1.37}, "agreement": "The slab's 3 methods with dispersion span 0.25 eV, or 22% of r²SCAN+rVV10's value."}, {"quantity": "energy of the highest saddle, from the reactants apart", "eV": {"r²SCAN+rVV10": 1.02, "optB88-vdW": 1.25, "rev-vdW-DF2": 1.24, "RPBE": 1.4}, "agreement": "The slab's 3 methods with dispersion agree on the sign, and span 0.23 eV, or 23% of r²SCAN+rVV10's value. RPBE, without dispersion, has the same sign as r²SCAN+rVV10."}, {"quantity": "reaction energy with all the products on the surface, from the reactants apart", "eV": {"r²SCAN+rVV10": 0.61, "optB88-vdW": 0.89, "rev-vdW-DF2": 0.91, "RPBE": 0.98}, "agreement": "The slab's 3 methods with dispersion agree on the sign, and span 0.30 eV, or 49% of r²SCAN+rVV10's value. RPBE, without dispersion, has the same sign as r²SCAN+rVV10."}], "states": [{"state": "the saddle", "is": "a saddle", "energy_eV": 1.02, "lengths_Å": {"H235–O150": 1.26, "Mo197–H234": 1.8, "H234–H235": 1.04, "Mo197–O150": 2.3}, "angles_deg": {"H234–H235–O150": 154, "Mo197–O150–H235": 56, "H235–H234–Mo197": 80, "O150–Mo197–H234": 65}, "imaginary_wavenumber_per_cm": 1192, "bonded_neighbours_Å": {"O150": "H235 1.26, Ti128 2.11, Ti138 2.15, Ti144 2.15, Mo197 2.30", "Mo197": "H234 1.80, H235 1.92, O172 2.15, O162 2.26, O150 2.30, C205 2.17, C201 2.21, C204 2.24, C202 2.25, C203 2.29", "H234": "Mo197 1.80", "H235": "O150 1.26, Mo197 1.92"}, "bader_charges_e": {"O150": -1.3, "Mo197": 1.64, "H234": -0.31, "H235": 0.39, "sum over the atoms from the gas": 0.09}, "moments_muB": {"cell": 0.91, "O150": 0.02, "Mo197": 0.82, "H234": 0.0, "H235": 0.0}, "work_function_eV": 3.2, "dipole_e_Å": 2.45}, {"state": "the path's end", "is": "a minimum", "energy_eV": 0.61, "lengths_Å": {"H235–O150": 0.97, "Mo197–H234": 1.69, "H234–H235": 2.33, "Mo197–O150": 2.39}, "bonded_neighbours_Å": {"O150": "H235 0.97, Ti128 2.18, Ti138 2.20, Ti144 2.29, Mo197 2.39", "Mo197": "H234 1.69, C205 2.18, C201 2.20, C202 2.23, C204 2.25, C203 2.28, O162 2.19, O172 2.28, O150 2.39", "H234": "Mo197 1.69", "H235": "O150 0.97"}, "bader_charges_e": {"O150": -1.35, "Mo197": 1.56, "H234": -0.31, "H235": 0.61, "sum over the atoms from the gas": 0.3}, "moments_muB": {"cell": 0.96, "O150": 0.02, "Mo197": 0.89, "H234": -0.01, "H235": 0.0}, "work_function_eV": 3.36, "dipole_e_Å": 2.31}]}], "rates": {"about": "Rates are by transition-state theory, from each named method's energies on r²SCAN+rVV10's structures, with a value for each temperature. The spread is the range of the methods' logarithms. rev-vdW-DF2 and optB88-vdW are close kin, so their agreement shows little. Gases are ideal, with their translation, rigid rotation, symmetry number and spin. Calculated vibrations are r²SCAN+rVV10's harmonic ones, of the whole molecule and of the surface's light atoms that it engages. A small imaginary one counts as real, and any under 50 cm⁻¹ is raised to that. Every site is taken to cover 0.2 nm², to match the calculated one, to ignore its neighbours and to trap each molecule that strikes it while it's empty. Desorption follows from that by detailed balance. “At once” marks a constant over kT/h, about 10¹³ s⁻¹, where this theory fails and no spread is given. A reaction's rate is how fast an unreacted site is converted for good, if that were its only reaction. A product can fall back until its by-product leaves, or until a further step uses it up, which is assumed to take a second. Only the time that a site spends unreacted is counted, so a rate can exceed that step's. The rate includes the wait for a molecule, so it can't exceed the collisions, and methods that all reach that limit may still differ on the barrier. Tunnelling, other conformers and a weakly bound molecule's free gliding are left out, so the spread isn't the whole error. These are single steps on an ideal face, and not rates of growth.", "celsius": [150, 250, 350, 450], "gas_pressure_Pa": 10, "log10_collisions_with_a_site_per_second": [5.3, 5.2, 5.2, 5.1], "the_whole_molecule": {"vibrations": "calculated", "entropy_of_adsorption_J_per_mol_K_at_250_C_and_1_bar": -76, "desorption": {"log10_prefactor_per_second_at_250_C": 13.0, "arrhenius_activation_energy_eV_at_250_C": {"r²SCAN+rVV10": 0.01, "rev-vdW-DF2": 0.01, "optB88-vdW": 0.04}, "log10_rate_constant_per_second": {"r²SCAN+rVV10": [12.8, 12.9, 12.9, 12.9], "rev-vdW-DF2": [12.9, 12.9, 12.9, 12.9], "optB88-vdW": [12.5, 12.6, 12.7, 12.7], "spread": [0.4, 0.3, 0.2, 0.2]}}, "log10_share_of_sites_taken_if_it_did_not_react": {"r²SCAN+rVV10": [-7.6, -7.7, -7.7, -7.7], "rev-vdW-DF2": [-7.6, -7.7, -7.7, -7.7], "optB88-vdW": [-7.2, -7.4, -7.5, -7.5], "spread": [0.4, 0.3, 0.2, 0.2]}}, "reactions": [{"equation": "Mo(PhEt·H)* + H₂ → MoH* + PhEt·H₂", "note": "By r²SCAN+rVV10 at 150 °C its product mostly falls back, so its rate rests on the assumed further step, and would be higher if that is quicker.", "vibrations": "calculated", "over_its_transition_state_from_the_bound_molecule": {"log10_prefactor_per_second_at_250_C": 9.9, "arrhenius_activation_energy_eV_at_250_C": {"r²SCAN+rVV10": 0.45, "rev-vdW-DF2": 0.57, "optB88-vdW": 0.66}, "log10_rate_constant_per_second": {"r²SCAN+rVV10": [4.5, 5.5, 6.2, 6.7], "rev-vdW-DF2": [3.1, 4.4, 5.3, 5.9], "optB88-vdW": [2.0, 3.5, 4.5, 5.3], "spread": [2.5, 2.0, 1.7, 1.4]}}, "log10_reverse_rate_constant_per_second": {"r²SCAN+rVV10": [12.6, 12.7, 12.8, 12.8], "rev-vdW-DF2": [12.6, 12.7, 12.8, 12.9], "optB88-vdW": [12.3, 12.5, 12.6, 12.7], "spread": [0.3, 0.2, 0.2, 0.2]}, "desorption_of_its_by_product": {"log10_prefactor_per_second_at_250_C": 19.2, "arrhenius_activation_energy_eV_at_250_C": {"r²SCAN+rVV10": 2.24, "rev-vdW-DF2": 2.06, "optB88-vdW": 2.11}, "log10_rate_constant_per_second": {"r²SCAN+rVV10": [-7.5, -2.4, 1.0, 3.5], "rev-vdW-DF2": [-5.4, -0.7, 2.5, 4.8], "optB88-vdW": [-5.9, -1.1, 2.1, 4.4], "spread": [2.1, 1.7, 1.5, 1.3]}}, "log10_rate_of_first_reaching_its_product_per_site_per_second": {"r²SCAN+rVV10": [-3.1, -2.1, -1.5, -1.0], "rev-vdW-DF2": [-4.5, -3.3, -2.4, -1.8], "optB88-vdW": [-5.2, -3.9, -2.9, -2.3], "spread": [2.1, 1.8, 1.4, 1.3]}, "log10_rate_per_site_per_second_if_it_were_the_only_reaction": {"r²SCAN+rVV10": [-15.7, -14.8, -13.2, -10.4], "rev-vdW-DF2": [-17.1, -15.9, -12.7, -9.9], "optB88-vdW": [-17.5, -16.3, -13.4, -10.5], "spread": [1.8, 1.5, 0.7, 0.6]}}, {"equation": "Mo(PhEt·H)* + H₂ → MoH(PhEt·H)* + H*, with that H on an atom that held the fragment", "note": "By r²SCAN+rVV10 at 150 °C its product mostly falls back, so its rate rests on the assumed further step, and would be higher if that is quicker.", "vibrations": "calculated", "over_its_transition_state_from_the_bound_molecule": {"log10_prefactor_per_second_at_250_C": 10.5, "log10_rate_constant_per_second": {"r²SCAN+rVV10": [-2.5, 0.0, 1.7, 2.9], "rev-vdW-DF2": [-5.1, -2.1, -0.1, 1.4], "optB88-vdW": [-5.6, -2.5, -0.4, 1.1], "spread": [3.1, 2.5, 2.1, 1.8]}}, "log10_rate_per_site_per_second_if_it_were_the_only_reaction": {"r²SCAN+rVV10": [-19.2, -17.5, -16.3, -15.5], "rev-vdW-DF2": [-22.7, -20.3, -18.7, -17.5], "optB88-vdW": [-22.5, -20.1, -18.5, -17.4], "spread": [3.5, 2.8, 2.4, 2.0]}}]}, "run_times": ["r²SCAN+rVV10 relaxation, with the learned potential PET-MAD choosing the steps, 9 runs (215 to 235 atoms): 476 to 3,543 s each on 32 vCPUs (AMD EPYC, Intel Xeon).", "r²SCAN+rVV10 single point, with a search for lower electronic states, 14 runs (215 to 235 atoms): 1,186 to 3,234 s each on 32 vCPUs (AMD EPYC, Intel Xeon).", "r²SCAN+rVV10 relaxation of a molecule in the DFT code, with the learned potential PET-MAD choosing the steps, 2 runs (2 to 20 atoms): 13 to 54 s each on 8 vCPUs (AMD EPYC, Intel Xeon).", "r²SCAN+rVV10 single point of a molecule in the DFT code, with a search for lower electronic states, 2 runs (2 to 20 atoms): 18 to 66 s each on 8 vCPUs (AMD EPYC, Intel Xeon).", "search for the step's paths with the learned potential PET-MAD and D3(BJ), 2 runs (235 atoms): 4,329 to 8,308 s each on 16 vCPUs (AMD EPYC).", "r²SCAN+rVV10 search for saddles and their ends in the DFT code, with the learned potential PET-MAD choosing the steps, 2 runs (235 atoms): 5,357 to 8,336 s each on 32 vCPUs (AMD EPYC).", "r²SCAN+rVV10 search for saddles and their ends in the DFT code, with the learned potential PET-MAD choosing the steps (235 atoms): 9,369 s on 60 vCPUs (AMD EPYC).", "r²SCAN+rVV10 single point, with a search for lower electronic states, 4 runs (235 atoms): 703 to 1,544 s each on 60 vCPUs (AMD EPYC).", "anneals by molecular dynamics, and relaxations with a learned potential, and not DFT, 2 runs (215 to 235 atoms): 55 to 79 s each on one shared H100.", "rev-vdW-DF2 single point of a molecule in the DFT code, with a search for lower electronic states, 2 runs (2 to 20 atoms): 10 to 25 s each on 8 vCPUs (AMD EPYC).", "optB88-vdW single point of a molecule in the DFT code, with a search for lower electronic states, 2 runs (2 to 20 atoms): 10 to 25 s each on 8 vCPUs (AMD EPYC).", "RPBE single point of a molecule in the DFT code, with a search for lower electronic states, 2 runs (2 to 20 atoms): 6 to 13 s each on 8 vCPUs (AMD EPYC).", "rev-vdW-DF2 single point, with a search for lower electronic states, 2 runs (215 to 233 atoms): 688 to 752 s each on 32 vCPUs (AMD EPYC).", "optB88-vdW single point, with a search for lower electronic states, 2 runs (215 to 233 atoms): 705 s each on 32 vCPUs (AMD EPYC).", "RPBE single point, with a search for lower electronic states (233 atoms): 2,226 s on 32 vCPUs (Intel Xeon).", "rev-vdW-DF2 single points on 3 structures in the DFT code, with a search for lower electronic states (235 atoms): 1,768 s on 60 vCPUs (AMD EPYC).", "optB88-vdW single points on 3 structures in the DFT code, with a search for lower electronic states (235 atoms): 1,767 s on 60 vCPUs (AMD EPYC).", "RPBE single points on 3 structures in the DFT code, with a search for lower electronic states (235 atoms): 2,173 s on 60 vCPUs (AMD EPYC).", "a run of the DFT code that needed more memory, 3 runs (215 to 235 atoms): 805 to 1,479 s each on 32 vCPUs (Intel Xeon).", "RPBE single point, with a search for lower electronic states (215 atoms): 890 s on 60 vCPUs (Intel Xeon).", "rev-vdW-DF2 single points on 4 structures in the DFT code, with a search for lower electronic states (235 atoms): 4,493 s on 32 vCPUs (Intel Xeon).", "optB88-vdW single points on 4 structures in the DFT code, with a search for lower electronic states (235 atoms): 4,164 s on 32 vCPUs (Intel Xeon).", "RPBE single points on 4 structures in the DFT code, with a search for lower electronic states (235 atoms): 2,134 s on 60 vCPUs (AMD EPYC).", "r²SCAN+rVV10 force constants by finite differences in the DFT code, 9 runs (215 to 235 atoms): 785 to 16,395 s each on 32 vCPUs (AMD EPYC, Intel Xeon).", "r²SCAN+rVV10 force constants by finite differences in the DFT code, 2 runs (2 to 20 atoms): 25 to 1,152 s each on 8 vCPUs (AMD EPYC, Intel Xeon).", "r²SCAN+rVV10 force constants by finite differences in the DFT code, 2 runs (235 atoms): 2,720 to 3,639 s each on 60 vCPUs (AMD EPYC)."]}